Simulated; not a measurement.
{"material": "GaN with Mg on 16.7% of the cation sites and Ti on 16.7% of the cation sites, as a (0001) film at -2% biaxial strain", "series": ["GaN with n Mg on cation sites and n Ti on cation sites, in a cell of 48 formula units, as a film at -2% strain: the number n changes", "GaN with 8 Mg on cation sites and 8 Ti on cation sites, in a cell of 48 formula units, as a film: the strain changes", "GaN with 8 X on cation sites and 8 Ti on cation sites, in a cell of 48 formula units, as a film at -2% strain: the element X changes", "GaN with 8 Mg on cation sites and 8 X on cation sites, in a cell of 48 formula units, as a film at -2% strain: the element X changes"], "method": "Plane-wave PAW DFT in our DFT code, with static nuclei, in a neutral periodic cell of 48 formula units, Ga32Mg8Ti8N48. Structures were searched with the learned potential PET-MAD, which also proposed the steps, and relaxed on r²SCAN+rVV10's forces at the k-point (¼, ¼, ¼). Values in r²SCAN, PBEsol and LDA are each relaxed again in that functional, on its own lattice, and HSE06's are single points on the r²SCAN+rVV10 structures. Energies, gaps and charges are taken on four k-points that include Γ, after a search for lower electronic states, which also tries spin in the main method, and in the others if the gap is narrow. A gap is between the last filled and the first empty level there, a defect's included. The smooth cutoff is centred at 570 eV, or 510 eV in HSE06. The film is a bulk cell with no surfaces, whose plane is held at this strain from the same composition's stress-free wurtzite phase (positive is tensile). Its height is free. The cations are in one fixed quasi-random arrangement. Coordinations are Hoppe's effective ones, with their weighted bond lengths. The layered structure is the wurtzite's own cell, relaxed with each column's mean buckling held at zero, so it needn't be a minimum. Two cells' levels are lined up by the mean electrostatic potential at their N atoms. There is no vibrational, surface or interface energy.", "known_errors": ["The checks against measurements give mean differences, for r²SCAN+rVV10 unless another method is named. Our marks were set beforehand. A value's is in brackets, and changes between compositions or stresses have to be within 50% of their size, with 80% going the right way.", "The lattice constant a, against AlScN and GaScN films: 0.8% off on 13 values (mark 1%); the changes are 31% off; 9 of 9 go the right way. This met our marks.", "The ratio c/a, against AlScN, AlBN, GaScN and ZnMgO films: 0.9% off on 20 values (mark 1.5%); the changes are 33% off; 12 of 12 go the right way. This met our marks.", "The HSE06 gap, against AlScN, AlBN, AlYN and ZnMgO films: 12% off on 13 values (mark 10%); the changes are 39% off; 7 of 8 go the right way. This missed our marks.", "The dopant's share past which rock salt is lower than wurtzite, against where it first appears in films: 33% off on 4 values (mark 25%). This missed our marks. It's 49% against 35 to 40% in AlScN, 37% against 58% in ZnMgO, and 19% against 30% in AlCrN.", "Other dopants weren't checked, nor the effects of vacancies or strain.", "VASP's r²SCAN+rVV10 differs by 1% on 7 energies (of 339 meV per formula unit on average).", "In undoped crystals, on 33 energies (of 350 meV per formula unit on average), the differences from the RPA are 3% for r²SCAN+rVV10, 5% for r²SCAN, 9% for PBEsol, 6% for LDA and 4% for HSE06.", "A doped cell's stress-free phases are searched twice, the second time harder. So a lower form may remain.", "Another quasi-random arrangement of the dopants changed 36 energies between phases by 5% on average, and 27 meV per formula unit at most."], "energy_over_the_wurtzite_phase_meV_per_formula_unit": {"layered hexagonal (held flat)": {"r²SCAN+rVV10": 497.3, "r²SCAN": 490.0, "PBEsol": 469.8, "LDA": 490.4, "HSE06": 497.8, "methods_agree_on_the_sign": "yes"}}, "lowest_of_these": {"r²SCAN+rVV10": "wurtzite", "r²SCAN": "wurtzite", "PBEsol": "wurtzite", "LDA": "wurtzite", "HSE06": "wurtzite"}, "changes": {"from": "GaN with Mg on 16.7% of the cation sites and Ti on 16.7% of the cation sites, as a (0001) film at 0% biaxial strain", "the layered hexagonal (held flat) phase's energy over the wurtzite phase's, in meV per formula unit": {"r²SCAN+rVV10": 124.2, "r²SCAN": 114.5, "PBEsol": 118.2, "LDA": 127.5, "HSE06": 115.7, "methods_agree_on_the_sign": "yes"}, "the wurtzite phase's gap, in eV": {"r²SCAN+rVV10": -0.11, "r²SCAN": -0.11, "PBEsol": -0.11, "LDA": -0.12, "HSE06": -0.12, "methods_agree_on_the_sign": "yes"}, "the wurtzite phase's last filled and first empty levels, in eV": {"HSE06": [0.06, -0.06]}}, "phases": {"wurtzite": {"search": "PET-MAD relaxed 17 starts, of which 17 kept this phase, and r²SCAN+rVV10 refined 1.", "r²SCAN+rVV10": {"a_A": 3.164, "c_A": 5.253, "c_over_a": 1.66, "mean_u": 0.3739, "least_and_most_buckling_of_a_column_A": [0.59, 0.72], "volume_per_cation_site_A3": 22.78, "by_element": {"Ga": {"coordination": 3.9, "bond_A": 1.931, "bader_charge_e": 1.66}, "Mg": {"coordination": 3.9, "bond_A": 2.029, "bader_charge_e": 1.7}, "Ti": {"coordination": 3.9, "bond_A": 1.911, "bader_charge_e": 2.03}, "N": {"coordination": 3.9, "bond_A": 1.941, "bader_charge_e": -1.73}}, "mean_stress_in_the_plane_GPa": -7.6}, "r²SCAN": {"a_A": 3.17, "c_A": 5.263}, "PBEsol": {"a_A": 3.168, "c_A": 5.262}, "LDA": {"a_A": 3.139, "c_A": 5.216}, "gap_eV": {"r²SCAN+rVV10": 1.74, "r²SCAN": 1.75, "PBEsol": 1.46, "LDA": 1.42, "HSE06": 2.63}}, "layered hexagonal (held flat)": {"r²SCAN+rVV10": {"a_A": 3.164, "c_A": 5.05, "c_over_a": 1.596, "mean_u": 0.5, "least_and_most_buckling_of_a_column_A": [0.0, 0.0], "volume_per_cation_site_A3": 21.9, "by_element": {"Ga": {"coordination": 3.1, "bond_A": 1.828, "bader_charge_e": 1.68}, "Mg": {"coordination": 3.4, "bond_A": 1.945, "bader_charge_e": 1.7}, "Ti": {"coordination": 3.6, "bond_A": 1.874, "bader_charge_e": 2.04}, "N": {"coordination": 3.2, "bond_A": 1.853, "bader_charge_e": -1.74}}, "mean_stress_in_the_plane_GPa": -30.2}, "r²SCAN": {"a_A": 3.17, "c_A": 5.153}, "PBEsol": {"a_A": 3.168, "c_A": 5.08}, "LDA": {"a_A": 3.139, "c_A": 5.002}, "gap_eV": {"r²SCAN+rVV10": 1.5, "r²SCAN": 1.58, "PBEsol": 1.24, "LDA": 1.18, "HSE06": 2.39}, "last_filled_and_first_empty_levels'_shifts_from_the_wurtzite_phase_eV": {"HSE06": [0.29, 0.05]}}}, "r²SCAN+rVV10_structure_of_the_wurtzite_phase": {"cell_A": [[9.493, 0.0, 0.0], [0.0, 10.961, 0.0], [0.0, 0.0, 10.506]], "fractional_positions": {"Ga": "0.9958 0.9994 0.9979; 0.1680 0.2462 0.0029; 0.0041 0.1639 0.2507; 0.9980 0.0017 0.5035; 0.1683 0.2482 0.5041; 0.0013 0.1669 0.7496; 0.1663 0.4135 0.7455; 0.9950 0.6679 0.2545; 0.1659 0.9226 0.2512; 0.0004 0.4981 0.5066; 0.9958 0.6673 0.7449; 0.1674 0.9201 0.7475; 0.3303 0.1648 0.2524; 0.5001 0.4126 0.2537; 0.5003 0.2458 0.5043; 0.3331 0.5006 0.0014; 0.5034 0.7525 0.9906; 0.5022 0.9236 0.2539; 0.5075 0.7559 0.5043; 0.4994 0.9151 0.7503; 0.8343 0.2455 0.9961; 0.6658 0.1632 0.2532; 0.6662 0.9999 0.5024; 0.8343 0.2455 0.5028; 0.6641 0.1663 0.7453; 0.8310 0.4144 0.7458; 0.6639 0.4996 0.9951; 0.8309 0.9214 0.2539; 0.6695 0.4990 0.5047; 0.8323 0.7544 0.5044; 0.6669 0.6666 0.7494; 0.8339 0.9202 0.7532", "Mg": "0.1683 0.4130 0.2518; 0.3362 0.9989 0.9973; 0.3355 0.0017 0.5013; 0.3357 0.1641 0.7478; 0.5007 0.4155 0.7471; 0.3333 0.6700 0.7487; 0.6668 0.9996 0.9961; 0.8288 0.7541 0.9963", "Ti": "0.9993 0.4983 0.9961; 0.1632 0.7515 0.9984; 0.1648 0.7522 0.4993; 0.4998 0.2507 0.9994; 0.3355 0.6687 0.2442; 0.3329 0.4983 0.5007; 0.8351 0.4134 0.2493; 0.6684 0.6672 0.2501", "N": "0.9980 0.9986 0.1866; 0.1652 0.2436 0.1850; 0.0008 0.1666 0.4360; 0.1669 0.4201 0.4452; 0.0001 0.0022 0.6864; 0.1596 0.2520 0.6862; 0.0022 0.1677 0.9370; 0.1653 0.4177 0.9387; 0.9915 0.5035 0.1825; 0.1631 0.7488 0.1891; 0.9984 0.6647 0.4394; 0.1558 0.9100 0.4351; 0.9981 0.5000 0.6905; 0.1554 0.7530 0.6776; 0.0060 0.6590 0.9334; 0.1589 0.9085 0.9358; 0.3334 0.9976 0.1951; 0.5012 0.2498 0.1888; 0.3328 0.1760 0.4341; 0.5036 0.4183 0.4376; 0.3328 0.9904 0.6916; 0.5071 0.2475 0.6815; 0.3376 0.1771 0.9443; 0.4966 0.4177 0.9467; 0.3418 0.5063 0.1900; 0.5032 0.7496 0.1879; 0.3351 0.6682 0.4310; 0.5085 0.9131 0.4348; 0.3246 0.4987 0.6757; 0.5084 0.7493 0.6826; 0.3274 0.6678 0.9491; 0.5015 0.9092 0.9317; 0.6678 0.0014 0.1918; 0.8341 0.2510 0.1862; 0.6690 0.1673 0.4365; 0.8364 0.4151 0.4334; 0.6687 0.9997 0.6863; 0.8349 0.2494 0.6869; 0.6653 0.1775 0.9329; 0.8344 0.4162 0.9369; 0.6699 0.4983 0.1889; 0.8298 0.7502 0.1969; 0.6707 0.6645 0.4329; 0.8346 0.9176 0.4393; 0.6754 0.5038 0.6843; 0.8331 0.7521 0.6879; 0.6610 0.6595 0.9351; 0.8402 0.9211 0.9318"}}, "run_times": ["one phase's search with PET-MAD, and its r²SCAN+rVV10 relaxations in our DFT code, 2 runs (96 atoms): 184 to 188 s each on 8 vCPUs (AMD EPYC).", "one phase's r²SCAN+rVV10 relaxations in our DFT code as a clamped film, with starts and steps from PET-MAD (96 atoms): 164 s on 8 vCPUs (Intel Xeon).", "one route's r²SCAN+rVV10 relaxations and elastic bands in our DFT code, with starts and steps from PET-MAD (96 atoms): 1,192 s on 8 vCPUs (AMD EPYC 9755).", "r²SCAN+rVV10 single points in our DFT code, with a search for lower electronic states and Bader charges (96 atoms): 753 s on 8 vCPUs (AMD EPYC 9755).", "the phases, bands and saddle relaxed again in r²SCAN, in our DFT code, with steps from PET-MAD (96 atoms): 749 s on 8 vCPUs (AMD EPYC 9755).", "r²SCAN single points in our DFT code, with a search for lower electronic states (96 atoms): 278 s on 8 vCPUs (AMD EPYC 9755).", "the phases, bands and saddle relaxed again in PBEsol, in our DFT code, with steps from PET-MAD (96 atoms): 483 s on 8 vCPUs (AMD EPYC 9755).", "PBEsol single points in our DFT code, with a search for lower electronic states (96 atoms): 75 s on 8 vCPUs (AMD EPYC 9755).", "the phases, bands and saddle relaxed again in LDA, in our DFT code, with steps from PET-MAD (96 atoms): 537 s on 8 vCPUs (AMD EPYC 9755).", "LDA single points in our DFT code, with a search for lower electronic states (96 atoms): 69 s on 8 vCPUs (AMD EPYC 9755).", "HSE06 single points in our DFT code, with a search for lower electronic states (96 atoms): 36 s on one H100."]}